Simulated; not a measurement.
{"property": "adsorption energy", "adsorbate": "MgCp2", "adsorbate_name": "bis(cyclopentadienyl)magnesium", "adsorbate_formula": "C10H10Mg", "surface": "TiN(111), with a full layer of O in the places of the next N, and H on one O in three", "series": ["Adsorption of the compounds MCp2 on TiN(111), with a full layer of O in the places of the next N, and H on one O in three, changing the central atom M", "Adsorption of MgCp2 on the metals, nitrides and oxides that meet in selective deposition, changing the surface", "Adsorption of MgCp2 on TiN(111), changing how the surface is ended"], "definition": "The energy of the slab with one adsorbate, less those of the relaxed clean slab and the free adsorbate, so that a negative one means binding. It has no zero-point, thermal or spin–orbit term.", "method": "Plane-wave PAW DFT, with a dipole correction and Gaussian smearing of 0.2 eV, extrapolated to none. r²SCAN+rVV10 relaxed the slabs at a cutoff of 570 eV with a shifted 2×2 mesh, and their energies are single points with a shifted 3×3 mesh. rev-vdW-DF2 and vdW-DF2 each relaxed the lowest structure and its references again, with no search of its own (so a looser form may be lower in it) and with the slab scaled to its own lattice, at 510 eV (570 for vdW-DF2). The free adsorbate is in a box, at Γ with 0.01 eV of smearing, relaxed from a conformer that the learned potential OrbMol chose. The DFT code's cutoffs are the middle of a smooth edge, and its single points have its search for lower electronic states. The slab's runs have no spin.", "slab": "The slab was cut from the bulk crystal, with 7 atomic layers, of which 4 are Ti. The lowest 3 are held at the bulk's places. A held layer of O covers its back. Its cell has 48 Ti, 36 N, 24 O and 4 H, and one adsorbate on one side, which is 1.08 per nm².", "search": "The learned potential PET-MAD with D3 and another learned potential proposed poses from 240 starts and 48 further moves. DFT took a few steps in 14 trials, and went on to relax 5. The search was for the whole molecule, and didn't look for its reactions, whose products may lie much lower. A further search with PET-MAD, from 80 more starts, let the molecule's ligands slip on its metal, and DFT's trials include its best whole poses. Starts were put in contact, so a barrier may lie between the gas and a structure here.", "known_errors": "This sort of face wasn't checked against measurements. On others r²SCAN+rVV10 mostly bound small adsorbates too strongly, with mean errors of 23% for atoms, radicals and CO on bare metals, 31% for other molecules there and 41% on bare conducting compounds. Against the RPA on its own structures, on Cu, Ru, Mo and TiN, r²SCAN+rVV10 bound molecules more strongly by 0.42 eV on average (44%, in 38 cases), and atoms and radicals by 0.45 eV (12%, in 17). rev-vdW-DF2 did so by 21% and 13%. In 70 random cases, two searches that were at least as thorough as this one differed by over 0.05 eV in five (by up to 1.2 eV, or about 50%), and in a sixth only one of them found a minimum with the molecule whole. So a lower structure is missed in a few per cent or more. In 25 cases, 1.3 to 2 times the area moved the energy by 0.02 eV on average (1%), and 0.19 at most. On ten metallic faces two more held layers moved CO's and O's energies by 0.06 eV on average (2%), and by 0.13 at most.", "notes": ["The full, ordered layer is an idealised ending."], "adsorption_energy_eV": {"r²SCAN+rVV10": -0.75, "rev-vdW-DF2": -0.63, "vdW-DF2": -0.64}, "agreement": "The 3 functionals agree on the sign. They span 0.12 eV, or 16% of r²SCAN+rVV10's value.", "log10_of_the_desorption_rate_per_s": {"about": "Only an estimate, which takes the binding energy for the barrier. Its prefactor of 1e16 per second is assumed, and could be off by two or three powers of ten. Each 0.1 eV of error in the energy is about another, and r²SCAN+rVV10 mostly binds too strongly, so the true rate is probably higher, and may lie outside the range. A reaction may come first.", "150 °C": {"r²SCAN+rVV10": 7, "range_over_the_functionals": [7, 8]}, "300 °C": {"r²SCAN+rVV10": 9, "range_over_the_functionals": [9, 10]}}, "in_r²SCAN+rVV10": {"geometry": {"about": "A bond here is a distance within 0.4 Å of the sum of two covalent radii, or 0.3 Å with H.", "binding": "No atom of it is within bonding distance of the surface, and it has no ordinary hydrogen bond.", "pair_that_comes_nearest_to_a_bond_ang": {"adsorbate H to surface Ti": 3.11}, "height_of_its_lowest_C_over_the_outermost_O_ang": 2.84, "its_most_changed_bonds_free_and_adsorbed_ang": {"Mg–C": [[2.322, 2.352], [2.322, 2.346], [2.322, 2.344], [2.322, 2.342]]}, "largest_move_in_the_slab_but_for_H_ang": {"O": 0.01}, "shortest_distance_to_its_periodic_images_ang": 5.06}, "parts_of_the_energy_eV": {"straining_the_slab": 0.01, "straining_the_adsorbate": 0.02, "between_its_periodic_images_without_the_slab": -0.02, "joining_the_two_in_those_shapes": -0.76}, "rVV10's_term_within_the_whole_eV": -0.47, "bader_charges_e": {"net_on_the_adsorbate's_atoms": 0.02}, "dipole_of_the_free_adsorbate_debye": 0.0, "work_function_clean_and_covered_eV": [3.53, 3.66], "d_band_centre_of_the_clean_site_from_the_fermi_level_eV": {"Ti": 0.76}, "other_relaxed_structures": [{"binding": "No atom of it is within bonding distance of the surface, and it has no ordinary hydrogen bond.", "energy_from_the_same_zero_eV": -0.72}, {"binding": "Its Mg is bonded to 1 O of the surface. Within the adsorbate 3 Mg–C bonds opened.", "closest_bonds": ["adsorbate Mg (which had bonds to 10 C) to surface O (which had bonds to 3 Ti), 2.12 Å"], "energy_from_the_same_zero_eV": -0.55}], "structure": {"about": "In Å, from the slab's nearest atom, with z along the outward normal.", "cell_ang": [[10.347, 0.0, 0.0], [-5.174, 8.961, 0.0], [0.0, 0.0, 31.0]], "adsorbate": ["Mg 0.78 2.49 2.77", "C 1.87 0.50 3.32", "C 2.36 1.52 4.17", "C 3.03 2.48 3.37", "C 2.95 2.05 2.02", "C 2.23 0.83 1.98", "H 1.33 -0.38 3.63", "H 2.24 1.56 5.24", "H 3.53 3.36 3.73", "H 3.41 2.53 1.16", "H 2.06 0.23 1.10", "C -0.38 4.49 3.15", "C -0.57 4.10 1.80", "C -1.29 2.87 1.81", "C -1.53 2.51 3.16", "C -0.96 3.51 3.99", "H 0.12 5.39 3.48", "H -0.25 4.64 0.92", "H -1.60 2.30 0.94", "H -2.06 1.63 3.50", "H -0.98 3.53 5.07"], "nearest_atoms_of_the_slab": ["H 0.00 0.00 0.00", "O -2.57 1.48 -1.08", "H 2.58 4.46 0.00", "O 0.02 5.96 -1.08", "H -2.53 4.43 0.01", "O 2.60 1.48 -1.09", "O 0.02 2.97 -1.09", "O 2.60 -1.50 -1.08", "O 5.18 2.97 -1.08", "O 0.01 0.00 -0.96", "O -2.57 4.46 -0.96", "O 2.60 4.47 -0.96", "Ti -1.67 2.92 -2.11", "Ti 0.80 4.47 -2.11", "H 5.15 0.00 0.00", "Ti 3.51 2.91 -2.11", "Ti 3.39 -0.01 -2.11", "Ti -1.67 6.03 -2.09", "Ti 0.92 1.56 -2.10", "O 5.18 -0.01 -0.96", "Ti -1.79 -0.01 -2.10", "Ti 0.92 -1.57 -2.10"]}}, "as_the_other_functionals_relaxed_it": {"rev-vdW-DF2": {"lattice_longer_by_percent": 0.1, "distance_from_its_H_to_Ti_ang": 3.19}, "vdW-DF2": {"lattice_longer_by_percent": 2.5, "distance_from_its_H_to_Ti_ang": 3.25}}, "orbital_levels_from_the_vacuum_eV": {"about": "An empty level within 1.2 eV of the vacuum is left out.", "r²SCAN+rVV10": {"free_adsorbate": {"highest_filled": -5.53}}}, "runs_below": "They are those on the slab with its adsorbate, and any that ran out of memory. The references' had like inputs, and are left out with their warnings. The first steps were stopped after six on purpose, which the DFT code can call a failure.", "run_times": ["relaxations with a learned potential, and not DFT (133 atoms): 56 s on one shared H100.", "search for poses with the learned potential PET-MAD-S 1.6.0 and D3, 2 runs (133 atoms): 866 to 1,890 s each on 16 vCPUs (AMD EPYC, Intel Xeon).", "r²SCAN+rVV10 first steps from several poses in the DFT code, 4 runs (133 atoms): 511 to 1,108 s each on 8 vCPUs (AMD EPYC, Intel Xeon).", "r²SCAN+rVV10 relaxation, 3 runs (133 atoms): 91 to 1,015 s each on 8 vCPUs (AMD EPYC, Intel Xeon).", "run in the DFT code that needed more memory, 2 runs: 444 to 1,406 s each on 8 vCPUs (AMD EPYC, Intel Xeon).", "r²SCAN+rVV10 single point (133 atoms): 688 s on 16 vCPUs (Intel Xeon).", "r²SCAN+rVV10 single point, 4 runs (133 atoms): 567 to 1,140 s each on 8 vCPUs (AMD EPYC).", "rev-vdW-DF2 relaxation (133 atoms): 624 s on 8 vCPUs (AMD EPYC).", "rev-vdW-DF2 single point (133 atoms): 179 s on 8 vCPUs (AMD EPYC).", "vdW-DF2 relaxation (133 atoms): 683 s on 8 vCPUs (Intel Xeon).", "vdW-DF2 single point (133 atoms): 280 s on 16 vCPUs (Intel Xeon)."]}